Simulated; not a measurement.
{"formula": "CsInNbCl6", "space_group": "C2/c", "property": "relaxed structure and formation energy", "method": {"name": "r²SCAN+rVV10", "program": "dft"}, "notes": ["A learned potential took the relaxation's first steps, and DFT finished it. No distortion of lower symmetry was looked for, except any that an order of spins or orbitals brings, so the crystal may be unstable against one.", "The hull is built from a list of measured and predicted phases of these elements, in the same method. Most of those were relaxed by a learned potential and then loosely by DFT, which in a few left the potential's cell as it was.", "In our tests the cohesive energies of 22 transition metals missed by 0.4 eV per atom on average, and a compound carries its elements' errors in proportion.", "A label such as Cl1 counts that element's sites, in the structure's order.", "The formation energy is relative to bcc Cs, fcc In, bcc Nb and Cl₂ molecules.", "Our list of phases has no other structure of this formula, so none was compared.", "Without a U, the gap in r²SCAN+rVV10 of a compound with moments on an open d shell can be several times too narrow.", "r²SCAN+rVV10 can choose the wrong magnetic order, or give one to a crystal that really has none."], "caution": "Some of these results are doubtful; see the notes after them.", "values": {"formation_energy_eV_per_atom": -1.637, "energy_above_hull_meV_per_atom": 119, "cohesive_energy_eV_per_atom": 3.64, "band_gap_eV": 0.43, "gap_is_direct": false, "least_direct_gap_eV": 0.51, "density_g_per_cm3": 3.21, "volume_Å3_per_atom": 31.78, "magnetic_order": "ferromagnetic", "kind_of_order_is_decided_in_this_method": false, "net_moment_μB_per_formula_unit": 1.0, "dimensions_of_bonding": 3, "is_polar": false, "nearest_neighbours_Å": {"Nb–Cl": 2.39, "In–Cl": 2.85, "Cs–Cl": 3.35}, "neighbours": {"Cs": "8 Cl at 3.35 to 4.07 Å [2 more Cl at 4.56 Å]", "In": "6 Cl (2 at 2.85, 2 at 3.07 and 2 at 3.31 Å)", "Nb": "6 Cl (2 at 2.39, 2 at 2.44 and 2 at 2.45 Å) [NbCl₆ octahedron, angles 86 to 98°]", "Cl1": "1 Nb at 2.44 Å, 1 In at 2.85 Å (Nb–Cl–In 101°) and 1 Cs at 3.38 Å", "Cl2": "1 Nb at 2.39 Å, 1 In at 3.31 Å and 2 Cs at 3.69 and 4.07 Å", "Cl3": "1 Nb at 2.45 Å, 1 In at 3.07 Å and 1 Cs at 3.35 Å"}, "lowest_mixture_of_other_formulas": [{"formula": "Cs3In2Cl9", "space_group": "R-3c", "share_of_atoms": 0.491, "formation_energy_eV_per_atom": -1.942, "structure_is_from": "the Materials Project"}, {"formula": "Nb3Cl8", "space_group": "P-3m1", "share_of_atoms": 0.322, "formation_energy_eV_per_atom": -1.655, "structure_is_from": "the Materials Project"}, {"formula": "In7Cl9", "space_group": "Pa-3", "share_of_atoms": 0.094, "formation_energy_eV_per_atom": -1.137, "structure_is_from": "the Materials Project"}, {"formula": "CsNb4Cl11", "space_group": "Pmma", "share_of_atoms": 0.094, "formation_energy_eV_per_atom": -1.75, "structure_is_from": "the Materials Project"}], "energy_above_that_mixture_meV_per_atom": 119}, "structure": {"cell": {"a": 8.4, "b": 10.642, "c": 12.867, "beta": 95.97}, "sites": [["Cs", "4a", 0, 0, 0], ["In", "4e", 0, 0.2708, 0.25], ["Nb", "4e", 0, 0.6561, 0.25], ["Cl", "8f", 0.1486, 0.4882, 0.3464], ["Cl", "8f", 0.1717, 0.3358, 0.6133], ["Cl", "8f", 0.1814, 0.1924, 0.8435]], "relaxed_in": "r²SCAN+rVV10", "before_relaxation": {"source": "a calculated one from the Alexandria database", "space_group": "P-31c", "cell": {"a": 7.527, "c": 14.034}, "sites": [["Cs", "2b", 0, 0, 0], ["In", "2c", "1/3", "2/3", 0.25], ["Nb", "2d", "2/3", "1/3", 0.25], ["Cl", "12i", 0.0631, 0.4044, 0.6501]]}}, "notes_on_the_results": {"notes": ["The crystal's relaxation moved far from the starting structure.", "The crystal's relaxation began in space group P-31c with 18 atoms in the primitive cell, and didn't keep that symmetry.", "Through its 6 Cl, In shares edges with 3 Nb. Through its 6 Cl, Nb shares edges with 3 In. That count leaves out Cs.", "The magnetic order is undecided, since the lowest states are too close to rank with confidence.", "The starting structure's symmetry leaves electrons in a partly filled degenerate level, so strains that split it were tried too, and led to this state.", "The band gap is indirect, from the zone-boundary point k = (0, 1, 0) to a point near k = (0.46, 0, −0.2). Both edges of the gap belong to the majority spin. The least direct gap within one spin lies at a point near k = (0.52, 0, −0.45). Here k is in the reciprocal axes of the conventional cell."], "on_the_method": {"known_error": "On compounds with a large volume per atom in our tests, it missed measured formation enthalpies by 0.06 eV per atom and volumes by 1.7% on average. Its competing phases and elements may have used any of our builds. Put on one zero, their energies agreed within 0.13 meV per atom in nine of ten, but about one magnetic run in fifty ended in another state."}}, "run_times": {"relaxation_and_ground_state": ["The learned potential PET-MAD, first guess at the structure, which DFT may not use (18 atoms): 11 s on 4 vCPUs (Intel Xeon).", "r²SCAN+rVV10 single point, 2 runs (18 atoms): 21 s (48 k-points, light settings) and 33 s (18 k-points, spin-polarised) on 4 vCPUs (Intel Xeon).", "r²SCAN+rVV10 single point, 25 runs (spin-polarised): from 5 s (18 atoms, 48 k-points, light settings) to 3.1 min (36 atoms, 48 k-points, light settings) on 16 vCPUs, summing to 14 min.", "r²SCAN+rVV10 relaxation, 9 runs (spin-polarised): from 45 s (18 atoms, 75 k-points, 8 steps) to 2.1 min (36 atoms, 16 k-points, 13 steps) on 16 vCPUs (Intel Xeon), summing to 13 min.", "r²SCAN+rVV10 single point, 4 runs (spin-polarised, light settings): from 10 s to 70 s (both of those: 18 atoms, 48 k-points) on 16 vCPUs, summing to 1.8 min.", "r²SCAN+rVV10 single point with band energies, 3 runs (18 atoms, 72 k-points, spin-polarised): from 38 s (bands at 91 k-points) to 60 s (bands at 61 k-points) on 16 vCPUs (Intel Xeon), summing to 2.3 min.", "Together these used 8.3 vCPU-hours."]}}